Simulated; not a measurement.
{"what": "The least recoil energy that knocks F off a surface, as in sputtering and in the ion step of plasma atomic layer etching", "surface": "Si(100)-(2×1), with one F on each dimer atom", "kick": "It's given to the F atom, 50° from the outward normal, towards one azimuth that was drawn at random from those with no atom straight ahead.", "series": "Other records change the material, its ending, the modifier, its coverage, the kicked atoms or the angle.", "method": "Born–Oppenheimer molecular dynamics in plane-wave PAW DFT, with r²SCAN in VASP, a cutoff of 400 eV and no dipole correction. It has a shifted 2×2 mesh, Gaussian smearing of 0.08 eV, whose free energy it follows, and the PAW files F, H and Si.", "search": "The kicked atoms are given one common velocity, and the rest start still, at 0 K. Velocity Verlet moves them on VASP's forces, with no thermostat and a time step that keeps each move under about 0.1 Å. As bonds stretch, the electrons are solved again from spin-polarised starts, and a lower state is taken. A trial near the threshold then goes back to about where that state became the lower. The energy that it still gains is added to the outward motion of the kicked atoms and their ligands. A trial ends once the leading atom has turned back, or has come clear, with whatever it carries, by 2.5 Å more than the covalent radii's sum and at least 4 Å, or by 0.8 Å less once it's over the whole slab and pulled by under 0.2 eV/Å. One that does neither in 1.6 ps or 700 steps, or that nears the slab's next image, counts as not leaving. One that is clear counts as leaving if it has energy to spare. That is its kinetic energy along the normal, less the binding that remains and the numerical drift of the total energy, of which a hot molecule, or one with atoms that weren't kicked, is charged only its rise's share. The binding comes from the slab and the fragment calculated apart, each neutral and as it stands. Kicks are tried until one that takes it off and one that doesn't lie within 6%. That assumes that a stronger kick never does less, which can fail where the atom runs into others or can take them with it. Where that seemed likely, a weaker kick was tried too.", "limits": "This is one site and one direction, and counts only the first flight. What leaves is taken to be neutral, and the electrons stay in their lowest state that was found. Their total spin is free to change, which a real flight may be too quick for, and would then cost more. There are no vibrations, which would spread the threshold, and no spin–orbit coupling, which would lower it for a heavy open-shell atom. It isn't the ion energy at which sputtering begins, since an ion passes on only part of its energy, and that has to be turned outwards.", "check_against_measurements": "Three thresholds in r²SCAN were checked against electron-beam damage. A threshold's largest part is the energy to free an atom, which was checked by 24 elements' cohesive energies, without zero-point or spin–orbit terms. In r²SCAN those are a mean of 0.36 eV (6%) off, and the differences between elements 0.51 eV (25%), of which 94% have the right sign. The three thresholds meet the marks that were set beforehand, but those differences miss theirs, of 20%, so a comparison between elemental solids is rough. Its bonds to other elements weren't checked.", "slab": "F₈H₁₆Si₅₆, over 118 Å². The slab was cut from the bulk crystal, with 7 atomic layers and an H-capped back. The lowest 2 layers and their H are held. Its lattice is r²SCAN+rVV10's, from our DFT code. Its free atoms were relaxed in r²SCAN in VASP, to a largest force of 0.04 eV/Å.", "threshold_in_r²SCAN": {"eV": 8.75, "between_eV": [8.732, 9.212], "found": "where the spare energy vanishes, by interpolation", "the_F_leaves_just_above_it_as": "F", "ratio_to_the_frozen_removal_energy": 1.53, "note": "After a kick of 8.732 eV, F comes clear, but too slowly along the normal to get away. It then still has 1.7 eV of sideways motion, and wasn't followed further, so it might bounce off, and a kick under this threshold remove it in the end."}, "the_kicked_atoms": {"about": "In r²SCAN, before the kick. Bonds are judged by distance, up to 1.25 times the covalent radii's sum, but none is counted between a compound's cations, and only one for an H on a non-metal. Bader's charges scatter by about 0.1 e between like atoms, and divide a bond between the host's own atoms unreliably.", "kicked_mass_Da": 19.0, "depth_of_the_F_under_the_highest_atom_Å": 0.0, "bonds_to_the_rest_Å": {"F–Si": [1.61]}, "Bader_charges_e": {"the_kicked_F": -0.85, "mean_of_the_atoms_that_hold_it": {"Si": 0.82}}, "the_slab's_gap_on_these_k_points_eV": 1.44}, "frozen_removal_energy": {"about": "The energy to take the kicked atoms far away with every atom frozen, theirs and the slab's, as single points on the r²SCAN structure. The slab and the free atoms are each neutral, and each the lowest that a few starting spins led to. The other methods start from r²SCAN's electronic states, and only rVV10 has long-range dispersion. Nothing relaxes, so it's more than a desorption energy.", "eV": {"r²SCAN": 5.72, "r²SCAN+rVV10": 5.76, "PBEsol": 6.09, "RPBE": 5.5, "HSE06": 5.61}, "the_methods": "agree that it costs energy", "spread_eV": 0.59, "spread_%_of_r²SCAN's": 10.3, "moments_in_r²SCAN_μB": {"free F": 1, "the slab that is left": 1.0}}, "trials_in_r²SCAN": [{"kick_eV": 8.732, "outcome": "F comes clear, but would fall back", "after_fs": 97, "steps_calculated": 65, "highest_rise_Å": 2.53, "kinetic_energy_along_the_normal_eV": 0.41, "binding_that_remains_eV": 0.33, "spare_eV": -0.01, "gained_by_changes_of_spin_state_eV": 0.03, "drift_of_the_total_energy_%_of_the_kick": 1.0}, {"kick_eV": 9.212, "outcome": "F leaves", "after_fs": 90, "steps_calculated": 66, "highest_rise_Å": 2.68, "kinetic_energy_along_the_normal_eV": 0.6, "binding_that_remains_eV": 0.31, "spare_eV": 0.26, "gained_by_changes_of_spin_state_eV": 0.04, "drift_of_the_total_energy_%_of_the_kick": 0.4}, {"kick_eV": 10.39, "outcome": "F leaves", "after_fs": 78, "steps_calculated": 67, "highest_rise_Å": 2.89, "kinetic_energy_along_the_normal_eV": 1.05, "binding_that_remains_eV": 0.28, "spare_eV": 0.74, "gained_by_changes_of_spin_state_eV": 0.02, "drift_of_the_total_energy_%_of_the_kick": 0.3}, {"kick_eV": 12.92, "outcome": "F leaves", "after_fs": 61, "steps_calculated": 61, "highest_rise_Å": 3.01, "kinetic_energy_along_the_normal_eV": 2.01, "binding_that_remains_eV": 0.29, "spare_eV": 1.74, "gained_by_changes_of_spin_state_eV": 0.12, "drift_of_the_total_energy_%_of_the_kick": -0.1}], "the_slowest_flight_that_left": {"about": "In r²SCAN, after the kick of 9.212 eV. The rise, the kinetic energy and the pull are along the normal, for the centre of mass of the kicked atoms with any ligands that hung on them, less any that have broken away. Their moment is that within the PAW spheres, which hold only part of it.", "columns": ["fs", "rise_Å", "kinetic_energy_eV", "the_cell's_potential_energy_eV", "pull_back_eV_per_Å", "moment_μB"], "rows": [[9.76, 0.54, 2.13, 2.14, 3.66, 0.0], [22.88, 1.02, 0.78, 4.47, 1.97, 0.0], [44.21, 1.53, 0.55, 6.02, -0.31, 0.6], [64.37, 2.04, 0.65, 6.0, 0.02, 0.62], [83.08, 2.51, 0.62, 6.1, 0.13, 0.63]], "hardest_pull_eV_per_Å": 3.95, "at_a_rise_of_Å": 0.39, "as_F_comes_clear": {"angle_from_the_normal_deg": 62, "kinetic_energy_of_its_sideways_motion_eV": 2.09, "kinetic_energy_of_the_slab_eV": 0.45, "largest_move_of_an_atom_of_the_slab_Å": 0.58}}, "least_energy_of_a_particle_that_could_give_the_kick": {"about": "By the kinematics of one elastic head-on collision, from the r²SCAN threshold. They hold only for one direct hit from behind the atom, as by an electron that has crossed a thin foil, and aren't thresholds for a plasma's ions.", "an_ion_eV": {"He": 15.2, "Ne": 8.76, "Ar": 10.0, "Kr": 14.5, "Xe": 19.8}, "an_electron_keV": 70.8}, "tests_of_the_method": {"The frozen removal energy in r²SCAN on a Γ-centred 3×3 mesh": {"eV": 5.72, "difference_eV": 0.0, "difference_%": 0.0}}, "structure": {"about": "In Å, with atoms counted from 0.", "cell": [[10.872, 0.0, 0.0], [0.0, 10.872, 0.0], [0.0, 0.0, 24.4]], "symbols": ["Si", "Si", "Si", "Si", "Si", "Si", "Si", "Si", "Si", "Si", "Si", "Si", "Si", "Si", "Si", "Si", "Si", "Si", "Si", "Si", "Si", "Si", "Si", "Si", "Si", "Si", "Si", "Si", "Si", "Si", "Si", "Si", "Si", "Si", "Si", "Si", "Si", "Si", "Si", "Si", "Si", "Si", "Si", "Si", "Si", "Si", "Si", "Si", "Si", "Si", "Si", "Si", "Si", "Si", "Si", "Si", "H", "H", "H", "H", "H", "H", "H", "H", "H", "H", "H", "H", "H", "H", "H", "H", "F", "F", "F", "F", "F", "F", "F", "F"], "positions": [[5.436, 5.436, 2.927], [8.154, 8.154, 2.927], [5.436, 0.0, 2.927], [8.154, 2.718, 2.927], [0.0, 5.436, 2.927], [2.718, 8.154, 2.927], [0.0, 0.0, 2.927], [2.718, 2.718, 2.927], [9.513, 6.795, 4.286], [1.359, 9.513, 4.286], [9.513, 1.359, 4.286], [1.359, 4.077, 4.286], [4.077, 6.795, 4.286], [6.795, 9.513, 4.286], [4.077, 1.359, 4.286], [6.795, 4.077, 4.286], [8.173, 5.416, 5.643], [0.019, 8.134, 5.643], [8.134, 0.019, 5.643], [10.852, 2.737, 5.643], [2.699, 5.455, 5.643], [5.416, 8.173, 5.643], [2.737, 10.852, 5.643], [5.455, 2.699, 5.643], [1.359, 6.795, 7.069], [4.077, 9.513, 7.069], [1.359, 1.359, 6.93], [4.077, 4.077, 6.93], [6.795, 6.795, 6.931], [9.513, 9.513, 6.931], [6.795, 1.359, 7.069], [9.512, 4.077, 7.069], [0.0, 5.436, 8.46], [2.718, 8.154, 8.461], [0.0, 0.0, 8.257], [2.718, 2.718, 8.257], [5.436, 5.435, 8.257], [8.154, 8.153, 8.258], [5.436, 0.0, 8.46], [8.154, 2.718, 8.461], [4.133, 6.738, 9.727], [6.85, 9.457, 9.727], [4.02, 1.415, 9.727], [6.738, 4.133, 9.728], [9.457, 6.85, 9.729], [1.302, 9.568, 9.728], [9.569, 1.303, 9.728], [1.415, 4.02, 9.727], [3.222, 4.932, 10.926], [5.939, 7.65, 10.926], [2.215, 0.503, 10.927], [4.931, 3.221, 10.927], [7.649, 5.939, 10.927], [10.367, 8.658, 10.928], [8.656, 10.368, 10.926], [0.505, 2.214, 10.927], [4.63, 4.63, 2.004], [6.241, 6.241, 2.004], [7.348, 7.348, 2.004], [8.959, 8.959, 2.004], [4.632, 10.068, 2.0], [6.24, 0.804, 2.0], [7.35, 1.914, 2.0], [8.958, 3.522, 2.0], [0.804, 6.24, 2.0], [10.068, 4.632, 2.0], [3.522, 8.958, 2.0], [1.914, 7.35, 2.0], [0.806, 0.806, 2.004], [10.066, 10.066, 2.004], [1.912, 1.912, 2.004], [3.523, 3.523, 2.004], [2.828, 5.325, 12.437], [5.547, 8.043, 12.438], [2.609, 0.111, 12.438], [5.322, 2.826, 12.438], [8.041, 5.548, 12.439], [10.758, 8.268, 12.44], [8.263, 10.76, 12.438], [0.113, 2.608, 12.438]], "held_atoms": [0, 1, 2, 3, 4, 5, 6, 7, 8, 9, 10, 11, 12, 13, 14, 15, 56, 57, 58, 59, 60, 61, 62, 63, 64, 65, 66, 67, 68, 69, 70, 71], "kicked_atoms": [76], "direction_of_the_kick": [0.509, 0.572, 0.643], "moves_of_over_0.2_Å_by_the_end_of_the_trial_at_9.212_eV": {"Si 43": [0.17, 0.19, 0.27], "Si 52": [0.08, 0.06, 0.25], "F 73": [-0.16, 0.14, 0.08], "F 76": [2.45, 4.15, 2.68], "F 77": [0.54, 0.15, -0.15]}}, "run_times": ["r²SCAN relaxation in VASP (80 atoms): 290 s on 32 vCPUs (Intel Xeon).", "single point in VASP (r²SCAN), 8 runs (79 to 80 atoms): 180 to 509 s each on 32 vCPUs (AMD EPYC, Intel Xeon).", "single points of a free atom or molecule in VASP, in several spin states (r²SCAN) (1 atoms): 45 s on 16 vCPUs (AMD EPYC).", "a leg of a r²SCAN trajectory in VASP, 11 runs (80 atoms): 957 to 5,032 s each on 32 vCPUs (AMD EPYC, Intel Xeon).", "single points in VASP (r²SCAN, r²SCAN+rVV10, PBEsol, RPBE), 2 runs (79 to 80 atoms): 206 to 294 s each on 32 vCPUs (AMD EPYC).", "single points of a free atom or molecule in VASP, in several spin states (r²SCAN, r²SCAN+rVV10, PBEsol, RPBE) (1 atoms): 59 s on 16 vCPUs (AMD EPYC).", "r²SCAN single point in VASP, with Bader's charges by critic2 (80 atoms): 133 s on 32 vCPUs (AMD EPYC).", "single points in VASP (r²SCAN, HSE06), 2 runs (79 to 80 atoms): 913 to 1,050 s each on 32 vCPUs (AMD EPYC, Intel Xeon).", "single points of a free atom or molecule in VASP, in several spin states (r²SCAN, HSE06) (1 atoms): 47 s on 16 vCPUs (AMD EPYC)."]}